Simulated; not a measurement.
{"material": "amorphous SiO₂/largely crystalline HfO₂ with an oxide layer of Tc", "family": "dipole layers between amorphous silica and largely crystalline hafnia", "design": {"dopant": "Tc", "codopant": null, "share": 50}, "added_cations_1e14_per_cm2": {"Tc": 7.26}, "method": "Learned potentials made this structure. NEP89 quenched the two films, and PET-MAD relaxed them, and then, with every mass set to 25 u, melted the middle of the stack at 5000 K, held it at 3200 K for 4.5 ps, cooled it to 1400 K in 9 ps and then to 100 K, and relaxed it. r²SCAN at 500 eV (PAW, Γ point, dipole correction) then relaxed it for up to 12 steps, towards 0.12 eV/Å. Atoms tagged 0 stayed where the potentials put them, and those tagged 2 moved as one body. The undoped stacks' and crystalline oxides' values were calculated beforehand in the DFT code, with the same PAW files. A threshold shift is the vacuum step of a blank, which is the same stack with a layer of HfO₂, less this stack's. In trials with Tc alone, no chain of bonds joined the silica to the hafnia in 8 of 11 cells. The shift of such a cell is that of two separate faces with the oxide between them, and not of a bonded gate stack.", "check_against_measurements": "This method missed its check: for six elements, differences between mean shifts were 0.32 V off, where 0.25 was allowed and predicting no change gives 0.44. That supports a large change's direction, and not its size. The other quantities are unchecked. No measured shift was compared for Tc.", "limits": "There is no silicon channel, gate metal or fixed charge, and the layer was put at the interface by hand. The potentials have no explicit long-range electrostatics. PET-MAD's energies favour large dipoles more than r²SCAN's do, so it probably exaggerates differences between layers. The slab's free faces can set its gap. The melt's height is fixed by an assumed volume for each oxide, which the added thickness mostly repeats.", "note": "This is one small glass. Its step scatters from glass to glass by 0.6 to 1.2 V, depending on the layer, so only the mean of many is a prediction. A state's shares are as the DFT code divides it among the atoms, and another division would give other shares.", "zero_of_the_shifts": "The blank only adds HfO₂ to HfO₂, which should shift nothing, yet its vacuum step lies 0.26 ± 0.05 V from that of the stack with no layer, for an unknown cause. So the zero of these shifts is unsure by about that much, and those from the blank were mostly more negative than the measured ones.", "r2SCAN": {"vacuum_step_hafnia_less_silica_eV": -0.896, "slab_gap_eV": 0.947, "highest_filled_state_shares": {"O": 0.95, "Si": 0.0, "Hf": 0.05, "Tc": 0.0}, "lowest_empty_state_shares": {"O": 0.49, "Si": 0.0, "Hf": 0.02, "Tc": 0.49}, "threshold_shift_V": -0.929, "largest_force_left_eV_per_angstrom": 0.41, "dopants": {"Tc": {"effective_coordination_number": 3.93, "oxygen_bond_angstrom": 1.73, "share_of_its_oxygens_on_Si": 0.12, "share_of_its_oxygens_on_Hf": 0.28}}, "Si_O_Si_bridges": 46, "oxygens_on_one_Si": 4, "O_O_bonds": 0}, "structure_from_the_learned_potentials": {"cell_angstrom": [10.5, 10.5, 32.0], "elements": "O Si O O O O O O Si Si O O O Si O O O Si O O Si O O O Si Si O Si Si Si Si O O O O O O Si Si O Si O Si O O O O O Si Si O O O Si O O O Si O O Si O Si O O Si Si O O O O O Hf O O O Hf O O O O O O O O O Hf O Hf O O O O O O O Hf O O O O O Hf O Hf O O O Hf O Hf Hf Hf O O O Hf O Hf Hf O O O Hf Hf O Hf O Hf O O Hf O O O Hf O Hf Hf Hf O Hf O O O Tc O O O O O O O O O O O O O O Tc O O O Tc O O O Tc Tc Tc O Tc O O O O O O Tc", "tags": "110000110001111101010001101100011000100010010101110001001001010101101000212111222211222212122122111221111212222212121111211221222122111112122111111111111111111111111111111111111111", "positions_angstrom": [[1.68, 2.752, 12.584], [0.816, 1.075, 9.138], [7.84, 9.416, 5.519], [8.157, 5.403, 7.309], [1.144, 0.239, 5.766], [3.814, 4.537, 5.507], [5.834, 9.837, 12.549], [6.732, 0.846, 9.541], [5.002, 1.686, 6.042], [2.759, 5.348, 6.469], [5.724, 2.92, 5.296], [3.224, 1.572, 14.354], [4.204, 0.064, 9.37], [3.154, 2.149, 12.809], [7.568, 6.78, 10.706], [5.396, 7.13, 12.075], [7.448, 3.324, 8.817], [10.069, 5.238, 11.022], [1.737, 1.59, 7.888], [8.039, 0.358, 14.098], [8.158, 5.497, 5.681], [0.932, 2.723, 5.568], [3.029, 6.828, 5.888], [9.306, 5.083, 9.6], [8.772, 7.79, 11.163], [9.995, 9.21, 8.572], [9.595, 8.57, 9.996], [0.732, 3.298, 11.407], [6.322, 9.556, 6.085], [4.019, 7.942, 6.504], [8.679, 4.283, 8.359], [5.304, 5.719, 9.84], [9.848, 6.675, 11.716], [1.177, 5.092, 6.368], [6.14, 9.698, 7.703], [0.122, 8.522, 5.523], [8.183, 8.872, 12.206], [4.744, 5.787, 8.366], [5.435, 4.437, 5.75], [9.903, 0.354, 8.621], [6.201, 6.048, 11.15], [5.652, 0.36, 5.425], [0.051, 3.935, 6.146], [6.419, 4.606, 11.87], [9.838, 3.474, 7.541], [5.311, 2.888, 10.168], [8.956, 8.503, 7.559], [1.669, 10.471, 10.019], [3.165, 10.352, 10.604], [6.224, 2.288, 8.962], [4.578, 7.365, 7.94], [5.369, 8.294, 5.672], [9.338, 4.465, 5.192], [5.195, 8.666, 11.612], [8.583, 6.984, 5.281], [2.973, 9.179, 6.413], [0.551, 2.269, 10.18], [1.333, 9.26, 6.37], [5.412, 1.902, 7.587], [3.608, 0.924, 17.25], [9.041, 8.372, 5.937], [5.988, 8.864, 10.19], [1.845, 1.586, 6.268], [8.818, 0.736, 11.548], [5.596, 4.886, 7.312], [5.72, 3.134, 11.737], [5.756, 10.094, 9.183], [3.397, 1.702, 5.859], [3.607, 8.959, 11.338], [3.217, 5.222, 8.052], [0.969, 8.95, 7.927], [6.674, 5.241, 5.052], [6.447, 7.745, 26.522], [1.297, 9.414, 23.076], [10.403, 6.006, 26.895], [3.157, 2.429, 19.498], [8.06, 9.49, 21.587], [1.315, 2.55, 23.146], [2.345, 9.502, 26.943], [5.15, 9.494, 26.892], [2.663, 4.247, 25.119], [10.444, 4.258, 24.932], [4.038, 9.596, 23.252], [6.873, 7.824, 21.292], [2.346, 5.996, 26.936], [7.919, 0.748, 25.131], [6.445, 0.745, 26.519], [7.591, 9.498, 26.948], [0.093, 4.215, 22.802], [10.45, 0.749, 24.935], [5.675, 0.918, 18.988], [10.395, 2.509, 26.886], [2.669, 0.747, 25.127], [1.359, 5.79, 22.588], [5.2, 7.739, 24.934], [7.922, 7.752, 25.138], [2.754, 9.462, 21.626], [9.26, 2.462, 23.235], [4.322, 9.601, 15.264], [5.193, 4.244, 24.926], [2.339, 2.501, 26.937], [4.21, 0.846, 21.198], [5.536, 0.759, 22.846], [6.715, 4.205, 21.237], [2.768, 2.443, 21.723], [10.452, 7.763, 24.943], [0.149, 4.403, 15.107], [7.916, 4.253, 25.126], [3.784, 5.996, 25.409], [7.586, 2.498, 26.937], [9.034, 6.002, 25.422], [1.196, 4.25, 26.515], [3.044, 6.199, 21.332], [5.199, 0.741, 24.931], [4.06, 6.101, 23.208], [5.148, 5.99, 26.887], [5.511, 7.787, 22.825], [9.294, 9.522, 23.254], [0.236, 7.64, 22.726], [7.986, 6.026, 21.523], [5.144, 2.497, 26.884], [8.125, 9.885, 19.358], [4.16, 7.915, 21.342], [1.201, 7.752, 26.525], [1.196, 0.751, 26.52], [3.78, 4.223, 21.517], [3.785, 9.498, 25.414], [7.591, 5.995, 26.946], [9.029, 2.502, 25.412], [9.346, 7.7, 21.322], [10.401, 9.51, 26.906], [3.78, 2.498, 25.408], [6.548, 2.533, 23.083], [5.762, 8.534, 18.481], [9.202, 4.308, 21.367], [7.994, 2.538, 21.536], [10.113, 4.7, 18.783], [6.441, 4.246, 26.514], [0.211, 0.707, 22.83], [9.038, 9.502, 25.426], [2.67, 7.75, 25.13], [5.398, 4.26, 22.789], [4.057, 2.394, 23.302], [9.448, 0.73, 21.272], [1.681, 7.793, 21.195], [7.17, 9.268, 17.912], [9.344, 5.998, 23.291], [6.605, 1.883, 12.304], [7.548, 5.961, 19.402], [5.903, 3.765, 18.583], [5.78, 6.053, 17.216], [1.123, 3.549, 20.879], [8.084, 8.114, 17.11], [4.346, 3.204, 12.606], [8.47, 2.152, 19.494], [2.077, 5.383, 19.52], [6.726, 10.448, 16.785], [1.878, 3.89, 17.346], [1.717, 10.09, 15.742], [3.36, 0.961, 11.76], [9.706, 0.911, 18.965], [3.196, 9.875, 19.43], [6.611, 9.515, 23.126], [1.536, 6.516, 16.17], [1.073, 3.997, 19.085], [9.347, 0.661, 17.34], [2.86, 4.561, 14.734], [0.547, 2.196, 18.819], [7.559, 0.222, 12.522], [5.98, 5.437, 18.763], [4.025, 0.898, 19.225], [0.224, 10.102, 19.345], [1.601, 4.874, 15.812], [6.918, 0.742, 21.352], [1.7, 0.721, 21.404], [1.153, 4.791, 10.826], [4.658, 5.978, 19.761], [9.76, 3.86, 11.908], [6.583, 5.992, 23.019], [3.226, 0.29, 15.66]]}, "structure_after_r2SCAN": {"cell_angstrom": [10.5, 10.5, 32.0], "elements": "O Si O O O O O O Si Si O O O Si O O O Si O O Si O O O Si Si O Si Si Si Si O O O O O O Si Si O Si O Si O O O O O Si Si O O O Si O O O Si O O Si O Si O O Si Si O O O O O Hf O O O Hf O O O O O O O O O Hf O Hf O O O O O O O Hf O O O O O Hf O Hf O O O Hf O Hf Hf Hf O O O Hf O Hf Hf O O O Hf Hf O Hf O Hf O O Hf O O O Hf O Hf Hf Hf O Hf O O O Tc O O O O O O O O O O O O O O Tc O O O Tc O O O Tc Tc Tc O Tc O O O O O O Tc", "tags": "110000110001111101010001101100011000100010010101110001001001010101101000212111222211222212122122111221111212222212121111211221222122111112122111111111111111111111111111111111111111", "positions_angstrom": [[1.694, 2.784, 12.55], [0.809, 1.08, 9.134], [7.84, 9.416, 5.519], [8.157, 5.403, 7.309], [1.144, 0.239, 5.766], [3.814, 4.537, 5.507], [5.857, 9.856, 12.59], [6.69, 0.853, 9.555], [5.002, 1.686, 6.042], [2.759, 5.348, 6.469], [5.724, 2.92, 5.296], [3.237, 1.489, 14.209], [4.163, 0.016, 9.292], [3.173, 2.177, 12.718], [7.543, 6.824, 10.688], [5.38, 7.16, 12.074], [7.448, 3.324, 8.817], [10.046, 5.248, 11.026], [1.737, 1.59, 7.888], [8.113, 0.444, 14.028], [8.158, 5.497, 5.681], [0.932, 2.723, 5.568], [3.029, 6.828, 5.888], [9.281, 5.092, 9.605], [8.76, 7.81, 11.159], [9.995, 9.21, 8.572], [9.604, 8.569, 9.994], [0.728, 3.319, 11.382], [6.322, 9.556, 6.085], [4.019, 7.942, 6.504], [8.679, 4.283, 8.359], [5.29, 5.735, 9.844], [9.811, 6.679, 11.724], [1.177, 5.092, 6.368], [6.14, 9.698, 7.703], [0.122, 8.522, 5.523], [8.19, 8.906, 12.201], [4.744, 5.787, 8.366], [5.435, 4.437, 5.75], [9.903, 0.354, 8.621], [6.189, 6.083, 11.147], [5.652, 0.36, 5.425], [0.051, 3.935, 6.146], [6.438, 4.639, 11.857], [9.838, 3.474, 7.541], [5.308, 2.923, 10.153], [8.956, 8.503, 7.559], [1.644, 10.468, 10.019], [3.156, 10.368, 10.557], [6.215, 2.298, 8.958], [4.578, 7.365, 7.94], [5.369, 8.294, 5.672], [9.338, 4.465, 5.192], [5.188, 8.706, 11.638], [8.583, 6.984, 5.281], [2.973, 9.179, 6.413], [0.554, 2.288, 10.158], [1.333, 9.26, 6.37], [5.412, 1.902, 7.587], [3.013, 1.046, 17.036], [9.041, 8.372, 5.937], [5.972, 8.903, 10.213], [1.845, 1.586, 6.268], [8.83, 0.735, 11.487], [5.596, 4.886, 7.312], [5.728, 3.174, 11.716], [5.731, 10.097, 9.17], [3.397, 1.702, 5.859], [3.603, 9.026, 11.373], [3.217, 5.222, 8.052], [0.969, 8.95, 7.927], [6.674, 5.241, 5.052], [6.11, 8.032, 26.362], [0.964, 9.688, 22.925], [10.066, 6.293, 26.736], [2.803, 2.618, 19.16], [7.737, 9.779, 21.433], [0.985, 2.87, 22.959], [2.008, 9.79, 26.783], [4.813, 9.781, 26.732], [2.327, 4.534, 24.959], [10.107, 4.545, 24.772], [3.716, 9.916, 23.062], [6.533, 8.126, 21.136], [2.009, 6.284, 26.777], [7.582, 1.035, 24.971], [6.108, 1.032, 26.359], [7.254, 9.786, 26.789], [-0.275, 4.522, 22.65], [10.113, 1.036, 24.775], [5.214, 1.119, 18.495], [10.058, 2.797, 26.726], [2.332, 1.034, 24.968], [1.011, 6.055, 22.402], [4.863, 8.026, 24.774], [7.585, 8.039, 24.978], [2.381, 9.694, 21.492], [8.944, 2.727, 23.06], [3.771, 9.443, 15.363], [4.856, 4.531, 24.766], [2.002, 2.788, 26.778], [3.994, 1.205, 20.971], [5.246, 1.041, 22.74], [6.35, 4.468, 21.105], [2.388, 2.782, 21.555], [10.115, 8.05, 24.783], [0.358, 5.27, 14.68], [7.579, 4.54, 24.966], [3.447, 6.283, 25.249], [7.25, 2.786, 26.777], [8.697, 6.289, 25.262], [0.859, 4.538, 26.356], [2.702, 6.478, 21.162], [4.862, 1.028, 24.771], [3.72, 6.367, 23.029], [4.812, 6.277, 26.728], [5.177, 8.076, 22.67], [8.976, 9.811, 23.082], [-0.126, 7.912, 22.572], [7.617, 6.313, 21.351], [4.808, 2.784, 26.725], [7.836, 10.159, 19.168], [3.812, 8.193, 21.187], [0.865, 8.039, 26.366], [0.859, 1.038, 26.36], [3.441, 4.501, 21.305], [3.448, 9.785, 25.254], [7.254, 6.282, 26.787], [8.692, 2.79, 25.252], [9.004, 7.983, 21.152], [10.064, 9.797, 26.746], [3.443, 2.785, 25.248], [6.228, 2.818, 22.973], [5.579, 8.596, 18.367], [8.845, 4.597, 21.209], [7.638, 2.838, 21.414], [9.665, 5.138, 18.676], [6.105, 4.533, 26.354], [-0.116, 0.99, 22.667], [8.701, 9.789, 25.266], [2.333, 8.037, 24.971], [5.041, 4.539, 22.638], [3.713, 2.669, 23.103], [9.15, 0.985, 21.085], [1.319, 8.068, 21.041], [6.993, 9.294, 17.765], [8.999, 6.288, 23.121], [6.625, 1.916, 12.27], [7.11, 6.196, 19.257], [5.483, 3.99, 18.485], [5.42, 6.198, 16.986], [0.752, 3.826, 20.653], [8.014, 8.092, 17.184], [4.359, 3.245, 12.588], [8.091, 2.432, 19.37], [1.629, 5.743, 19.384], [6.587, 10.305, 16.476], [1.445, 4.341, 17.167], [1.223, 10.302, 15.348], [3.408, 1.069, 11.596], [9.31, 1.234, 18.763], [2.909, 10.083, 19.23], [6.301, 9.797, 22.988], [2.032, 6.959, 16.044], [0.621, 4.393, 18.887], [8.919, 1.028, 17.15], [3.04, 4.702, 14.809], [0.084, 2.635, 18.557], [7.57, 0.265, 12.48], [5.566, 5.667, 18.571], [3.691, 1.122, 19.18], [-0.038, 10.535, 19.098], [1.729, 5.355, 15.645], [6.592, 1.029, 21.206], [1.445, 1.001, 21.259], [1.13, 4.817, 10.812], [4.226, 6.257, 19.522], [9.755, 3.858, 11.894], [6.239, 6.278, 22.85], [2.803, 0.286, 15.506]]}, "run_times": ["melt and quench of 2 cells with the learned potential PET-MAD, 64 runs (180 atoms): 2,883 to 8,793 s each on 4 vCPUs (AMD EPYC, Intel Xeon).", "r²SCAN relaxation, 114 runs (180 atoms): 167 to 1,161 s each on 16 vCPUs (AMD EPYC, Intel Xeon).", "HSE06 single point, 4 runs (180 atoms): 916 to 1,909 s each on 16 vCPUs (AMD EPYC, Intel Xeon).", "r²SCAN relaxation (180 atoms): 895 s on 16 vCPUs (AMD EPYC)."]}